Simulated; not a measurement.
{"formula": "BaO", "space_group": "P6_3/mmc", "property": "refractive index and optical absorption", "method": {"name": "r²SCAN by independent particles, moved to HSE06's gap, without excitons, local fields, phonons or spin–orbit coupling", "program": "dft", "known_error": "In our tests on 54 crystals with direct gaps over 1.2 eV, it missed the refractive index measured below the gap by 3% on average, while Abbe numbers were about a quarter too high, and absorption near the edge was often only half the measured."}, "notes": ["The onsets share the error of HSE06's gap. In our tests on 150 semiconductors to which it gave 1 to 4 eV, HSE06 missed the measured gap by 0.3 eV on average, and was up to about 1 eV too narrow in ionic ones.", "The remaining notes are on the crystal's structure and ground state.", "The gap in r²SCAN is typically 20 to 30% too narrow, by our tests."], "caution": "Some of these results are doubtful; see the notes after them.", "structure": {"cell": {"a": 3.865, "c": 52.048}, "sites": [["Ba", "2a", 0, 0, 0], ["Ba", "2c", "1/3", "2/3", 0.25], ["Ba", "4e", 0, 0, 0.1252], ["Ba", "4f", "1/3", "2/3", 0.0626], ["Ba", "4f", "1/3", "2/3", 0.6874], ["O", "4e", 0, 0, 0.2184], ["O", "4f", "1/3", "2/3", 0.1563], ["O", "4f", "1/3", "2/3", 0.531], ["O", "4f", "1/3", "2/3", 0.5942]], "relaxed_in": "r²SCAN", "starting_structure": "a calculated one from the Materials Project"}, "values": {"refractive_index_at_long_wavelengths": 1.95, "electronic_permittivity": 3.8, "refractive_index_at_589_nm": 2.0, "birefringence_at_long_wavelengths": 0.004, "birefringence_at_589_nm": 0.009, "abbe_number": 26, "onset_of_direct_absorption_at_1_per_μm_eV": 3.74, "onset_above_band_gap_eV": 0.06, "onset_of_direct_absorption_at_10_per_μm_eV": 4.64, "direct_absorption_at_589_nm_per_μm": 0, "efficiency_of_an_ideal_solar_cell_0.5_μm_thick_by_direct_absorption_percent": 0.4}, "measured": ["Measured on BaO (Fm-3m): electronic permittivity 3.83.", "Measured on BaO (Fm-3m): electronic permittivity 3.9 (from n squared).", "Measured on BaO (Fm-3m): refractive index 1.98 (at 589 nm, made by fusion).", "Measured on BaO (rock-salt, Fm-3m): refractive index 1.98 (at 589 nm)."], "ground_state": {"method": "r²SCAN", "program": "dft", "energy_above_hull_meV_per_atom": 10, "magnetic_order": "none"}, "notes_on_the_results": {"notes": ["Every transition is moved up by 0.94 eV, which makes the least direct gap 3.69 eV, as in HSE06. That is also its band gap, to within 0.02 eV.", "The transition across r²SCAN's least direct gap, at M, is weak: its Kane energy 2|p|²/m is 0.27 eV, as a mean over polarisations (0.00 across c and 0.80 along c). No transition at that point up to 3.0 eV higher has a mean Kane energy of 1 eV.", "Some polarisation reaches 1 per μm at 3.70 eV, and at 3.82 eV all of them do, a spread of 0.12 eV. By axis, it is first reached at 3.82 eV across c and 3.70 eV along c.", "Up to 11 eV, the mean ε₂, smoothed by 0.1 eV, has a peak of 5.3 at 9.2 eV.", "Spin–orbit coupling, which is left out, narrows the band gap by 0.05 eV, and may move the onsets by as much.", "The remaining notes are on the crystal's structure and ground state.", "The crystal's relaxation began in space group Pbcm with 64 atoms in the primitive cell, and ended within 0.03 Å of the higher symmetry of space group P6_3/mmc.", "The crystal lies 10 meV per atom above another structure of this formula, a measured one (COD 9008599) in space group Fm-3m."]}, "run_times": {"this_property": ["HSE06 single point with band energies (32 atoms, 36 k-points, bands at 5 k-points): 67 s on 32 vCPUs (Intel Xeon).", "r²SCAN single point with independent-particle optics (32 atoms, 49 k-points, 336 bands, k·p interpolation between the k-points): 2.3 min on 4 vCPUs (Intel Xeon).", "r²SCAN single point with independent-particle optics (32 atoms, 49 k-points, 1 k-point for the optics, 139 empty bands): 60 s on 4 vCPUs (Intel Xeon).", "Together these used 49 vCPU-minutes."]}}